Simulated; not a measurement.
{"formula": "Y2AgIn2", "space_group": "P4/mbm", "property": "Bader charges", "method": {"name": "r²SCAN, with Bader's analysis of the density", "program": "our DFT code", "known_error": "In our tests on over 100 crystals, our DFT code's and VASP's mean charges of an element differed by 0.01 e in the median, and by about 0.3 e at most, in perchlorates, where our DFT code's match a calculation with all the electrons."}, "notes": ["A Bader charge is not an oxidation state: in a salt it's usually smaller, and in an alloy it also counts how the atoms share the space.", "Our own script averages the atoms' charges, and gives any maximum of the density on a bond between two like atoms of a non-metal or metalloid to those atoms.", "Electrons between the atoms, as in an electride, count as an atom's unless the density has a maximum there."], "caution": "The crystal's structure or ground state is in some doubt; see the notes after the results.", "values": {"mean_charges_e": {"Y": 1.53, "Ag": -0.88, "In": -1.09}, "mean_basin_volumes_Å3": {"Y": 18.7, "Ag": 29.2, "In": 30.6}}, "structure": {"cell": {"a": 7.356, "c": 4.72}, "sites": [["Y", "4g", 0.1663, 0.6663, 0], ["Ag", "2b", 0, 0, 0.5], ["In", "4h", 0.3601, 0.8601, 0.5]], "relaxed_in": "r²SCAN", "starting_structure": "a calculated one from the Alexandria database"}, "ground_state": {"method": "r²SCAN", "program": "our DFT code", "energy_above_hull_meV_per_atom": 71, "magnetic_order": "ferromagnetic", "kind_of_order_is_decided_in_this_method": false}, "notes_on_the_results": {"notes": ["The remaining notes are on the crystal's structure and ground state.", "The magnetic order is undecided, since the lowest states are too close to rank with confidence. DFT often gives a metal weak moments that the real one lacks, so this one's may not be real."]}, "run_times": {"this_property": ["Our DFT code, r²SCAN single point with Bader charges (10 atoms, 350 k-points, spin-polarised): 32 s on 16 vCPUs (Intel Xeon)."]}}